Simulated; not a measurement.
{"formula": "GdOs2CP", "space_group": "Cmcm", "property": "magnetic ground state among collinear orders", "method": {"name": "r²SCAN", "program": "dft", "known_error": "On compounds whose moments are Gd's in our tests, it told rightly whether a magnet has a net moment or is an antiferromagnet in 74 of 88, and gave a net moment to 14 of the 68 antiferromagnets. Its competing phases and elements may have used one too. Put on one zero, their energies agreed within 0.13 meV per atom in nine of ten, but about one magnetic run in fifty ended in another state."}, "notes": ["The moments are spins alone, and a site's is that within a sphere whose radius is about 0.4 of its atom's shortest bond.", "The values with spin–orbit coupling rest on a further run, with no atom moved and the spins started along c. All the others leave it out.", "r²SCAN can choose the wrong magnetic order in a metal."], "caution": "Some of these results are doubtful; see the notes after them.", "values": {"magnetic_order": "antiferromagnetic", "kind_of_order_is_decided_in_this_method": true, "net_moment_μB_per_formula_unit": 0.0, "site_moments_μB": {"Gd": [6.97, -6.97]}, "with_spin_orbit": {"sizes_of_spin_moments_μB": {"Gd": 6.93}}, "without_it_on_the_same_k_points": {"sizes_of_spin_moments_μB": {"Gd": 6.97}}, "list_of_orders": [{"order": "the ground state's order (spins opposed in all of the Gd–Gd pairs at 3.65 Å, none at 3.85 Å and none at 5.84 Å)", "energy_meV_per_magnetic_atom": -7.0}, {"order": "spins opposed in half of the Gd–Gd pairs at 3.65 Å, none at 3.85 Å and none at 5.84 Å", "energy_meV_per_magnetic_atom": -5.8}, {"order": "spins opposed in none of the Gd–Gd pairs at 3.65 Å, all at 3.85 Å and half at 5.84 Å", "energy_meV_per_magnetic_atom": -3.9}, {"order": "spins opposed in half of the Gd–Gd pairs at 3.65 Å, all at 3.85 Å and half at 5.84 Å", "energy_meV_per_magnetic_atom": -3.0}, {"order": "parallel spins", "energy_meV_per_magnetic_atom": 0}]}, "structure": {"cell": {"a": 3.844, "b": 11.034, "c": 7.037}, "sites": [["Gd", "4c", 0, 0.4552, 0.25], ["Os", "8f", 0, 0.1667, 0.0532], ["C", "4a", 0, 0, 0], ["P", "4c", 0, 0.7303, 0.25]], "relaxed_in": "r²SCAN", "starting_structure": "a calculated one from the Open Quantum Materials Database"}, "ground_state": {"method": "r²SCAN", "program": "dft", "energy_above_hull_meV_per_atom": 152}, "notes_on_the_results": {"notes": ["By their coarse meshes of k-points, the list's energies can be several meV off.", "Spins are opposed in all of the Gd–Gd pairs at 3.65 Å and in none at 3.84 Å. The spins form alternating (001) layers, 3.5 Å apart.", "This is the lowest state found from nine collinear starts. The list's distances and energies, per Gd, are from rougher runs with fewer k-points, on the structure relaxed from parallel spins. With the two compared states relaxed and with the full k-points, this state lies 7.3 meV per Gd below parallel spins. The list leaves out further states, from −2.6 up."]}}